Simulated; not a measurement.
{"formula": "CuTe2Cl", "space_group": "P2_1/c", "property": "one free layer's structure and bands, and the energy to peel it off the crystal", "method": {"name": "r²SCAN+rVV10, with HSE06 for the gap that is marked so", "program": "dft", "known_error": "In our tests its exfoliation energies lay within the wide scatter of measurements for three crystals and 35% under the one measurement for a fourth, the gaps of 11 monolayers were on average a fifth narrower than tunnelling spectra give on a substrate (which itself narrows them), and the ionisation energies of three dichalcogenides were within 0.15 eV of the usual values on a substrate, so that with the narrow gaps their affinities came out 0.4 to 0.6 eV too large, while wide-gap BN's ionisation energy was 1.5 eV too small. Those tests were all without HSE06."}, "notes": ["X lies along the layer's a, and Y along its b.", "The layer's other figures leave out spin–orbit coupling.", "The shortest contact between the crystal's layers is Te–Cl.", "The layer was relaxed with about 14 Å of vacuum between its images, keeping its symmetry, and wasn't tested for distortions or unstable vibrations. Its cell is converged to about 0.3% by its stress, with any steps made between relaxations in fixed cells.", "The space group and the ground state are the bulk crystal's, as are the sizes of the errors in the later notes, though their warnings about the method hold for the layer too.", "The remaining notes are on the crystal's structure and ground state.", "r²SCAN+rVV10 puts Cu's and Ag's filled d levels too high, so such a compound's gap is typically 0.6 to 1.1 eV too narrow, and can close."], "caution": "Some of these results are doubtful; see the notes after them.", "values": {"exfoliation_energy_meV_per_Å2": 21.3, "exfoliation_energy_meV_per_atom": 108, "layer_band_gap_eV": 1.03, "layer_gap_is_direct": false, "layer_least_direct_gap_eV": 1.24, "layer_valence_top_at": "Y", "layer_conduction_bottom_at": "Γ", "layer_band_gap_hse06_eV": 1.87, "layer_band_gap_with_spin_orbit_eV": 1.0, "layer_ionisation_energy_eV": 5.21, "layer_electron_affinity_eV": 4.19, "layer_magnetic_order": "none", "layer_thickness_between_outermost_nuclei_Å": 2.78, "layer_strain_when_freed_percent": {"least": -1.1, "greatest": 1.6}, "layer_spacing_in_the_crystal_Å": 5.36, "shortest_contact_between_layers_Å": 3.37}, "structure": {"free_layer": {"layer_group_in_its_standard_setting": "p2_122", "cell": {"a": 5.053, "b": 8.081, "gamma": 90.0}, "columns": ["element", "x", "y", "height_Å"], "atoms": [["Cu", 0.25, 0.1658, 0.0], ["Cu", 0.75, 0.8342, 0.0], ["Te", 0.0903, 0.6573, -1.174], ["Te", 0.9097, 0.3427, -1.174], ["Te", 0.4097, 0.6573, 1.174], ["Te", 0.5903, 0.3427, 1.174], ["Cl", 0.5, 0.0, -1.39], ["Cl", 0.0, 0.0, 1.39]], "relaxed_in": "r²SCAN+rVV10"}, "bulk_crystal": {"cell": {"a": 8.167, "b": 4.976, "c": 12.093, "beta": 117.49}, "sites": [["Cu", "4e", 0.1721, 0.1451, 0.2484], ["Te", "4e", 0.2653, 0.0094, 0.6351], ["Te", "4e", 0.4181, 0.7061, 0.8591], ["Cl", "4e", 0.0887, 0.1038, 0.877]], "relaxed_in": "r²SCAN+rVV10", "starting_structure": "a measured one from the Crystallography Open Database"}}, "ground_state": {"method": "r²SCAN+rVV10", "program": "dft", "energy_above_hull_meV_per_atom": 0, "magnetic_order": "none"}, "notes_on_the_results": {"notes": ["Where the edges lie is less sure than the gap, since other valleys may come close.", "In HSE06, by the DFT code, at the same positions and without spin–orbit coupling, the layer's gap is 1.87 eV, indirect by 0.20 eV. The crystal's gap in HSE06 is 1.20 eV.", "In the DFT code's r²SCAN+rVV10, the layer's gap is 1.00 eV with spin–orbit coupling and 1.03 eV without.", "The remaining notes are on the crystal's structure and ground state.", "Learned potentials relaxed some other structures of this formula and put them higher, and DFT didn't calculate them, so one may still be lower."]}, "run_times": {"this_property": ["r²SCAN+rVV10 single point, 6 runs (16 atoms, 112 k-points): 13 to 24 s each on 16 vCPUs (AMD EPYC), summing to 1.9 min.", "r²SCAN+rVV10 single point, 3 runs (8 atoms, cell with vacuum): from 15 s (15 k-points) to 30 s (28 k-points) on 4 vCPUs, summing to 62 s.", "r²SCAN+rVV10 relaxation in a fixed cell, 4 runs (8 atoms, 28 k-points, cell with vacuum): from 13 s to 18 s (both of those: 6 steps) on 16 vCPUs (AMD EPYC), summing to 59 s.", "r²SCAN+rVV10 single point with band energies, 2 runs (8 atoms, bands at 37 k-points, cell with vacuum): 15 s (15 k-points) and 18 s (12 k-points) on 16 vCPUs (AMD EPYC).", "r²SCAN+rVV10 single point with band energies, 2 runs (8 atoms, cell with vacuum): 22 s (15 k-points, bands at 12 k-points) and 22 s (12 k-points, bands at 8 k-points) on 4 vCPUs (AMD EPYC).", "HSE06 single point with band energies, 2 runs: 38 s (8 atoms, 20 k-points, bands at 3 k-points, cell with vacuum) and 56 s (16 atoms, 36 k-points, bands at 5 k-points) on 32 vCPUs (AMD EPYC).", "r²SCAN+rVV10+SOC single point with band energies (8 atoms, 8 k-points, bands at 14 k-points, cell with vacuum): 16 s on 16 vCPUs (AMD EPYC).", "Together these used 1.9 vCPU-hours."]}}